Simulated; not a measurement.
{"formula": "NbRh", "space_group": "P4/mmm", "property": "shifts of the vibrations at Γ with pressure", "method": {"name": "harmonic modes at Γ, from force constants by perturbation theory in r²SCAN, in cells with 2% less and more volume, with the shape and atoms relaxed", "program": "The DFT code, with our own scripts for the modes and their slopes", "known_error": "In our only test on a metal, Sb, the slope was nearly twice the measured one, while in 14 insulators without moments, half of 62 measured slopes, all under 10 cm⁻¹ per GPa, were met within 0.4."}, "notes": ["A Grüneisen parameter is −d ln ν/d ln V, and a slope is that times the frequency over the bulk modulus, both at zero pressure and 0 K.", "In our tests, two codes' Grüneisen parameters differed by up to 0.15 for lines above 170 cm⁻¹, and mostly by up to 0.4 for those from 90 to 150, and none under 90 was compared. For a line near 90 cm⁻¹ that pressure softens fast, they were −5.9 and −4.4.", "The k-points can move a metal's low modes far: in our tests a denser mesh raised one by half in one metal, and made a large imaginary one real in another.", "Wavevectors q are in the reciprocal axes of the conventional cell."], "caution": "Some of these results are doubtful; see the notes after them.", "structure": {"cell": {"a": 2.849, "c": 3.851}, "sites": [["Nb", "1a", 0, 0, 0], ["Rh", "1d", 0.5, 0.5, 0.5]], "relaxed_in": "r²SCAN", "starting_structure": "a measured one from the Crystallography Open Database"}, "values": {"highest_mode_slope_cm-1_per_GPa": 2.4, "highest_mode_gruneisen_parameter": 2.57, "least_gruneisen_parameter_of_modes_from_50_cm-1": 2.57, "modes": [{"frequency_cm-1": 153, "symmetry": "Eu", "allowed_in": "infrared", "gruneisen_parameter": 2.6, "slope_cm-1_per_GPa": 1.7, "kinetic_energy_and_motion": "Nb 53%, Rh 47%"}, {"frequency_cm-1": 219, "symmetry": "A2u", "allowed_in": "infrared", "gruneisen_parameter": 2.57, "slope_cm-1_per_GPa": 2.4, "kinetic_energy_and_motion": "Nb 53%, Rh 47%"}], "bulk_modulus_GPa": 236, "percent_change_of_axes_for_1_percent_of_volume": {"a": 0.36, "c": 0.28}}, "ground_state": {"method": "r²SCAN", "program": "dft", "energy_above_hull_meV_per_atom": 0, "magnetic_order": "none"}, "notes_on_the_results": {"notes": ["If it's really a metal, free electrons largely hide the infrared lines.", "Its harmonic spectrum, by frozen waves, has a mode of 45i cm⁻¹ at q = (1/4, 0, 1/2), so the crystal may distort at 0 K, and all of this is for the undistorted structure."]}, "run_times": {"this_property": ["r²SCAN relaxation in a fixed cell, 7 runs (2 atoms, 6,760 k-points, 1 step): 7 to 17 s each on 4 vCPUs, summing to 87 s.", "r²SCAN DFPT Γ-point phonons with their ground state, 3 runs (2 atoms, 6,144 k-points): 51 to 70 s each on 16 vCPUs, summing to 3.1 min.", "Together these used 55 vCPU-minutes."]}}